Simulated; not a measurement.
{"formula": "HfZrNi4Ga2", "space_group": "P-6m2", "property": "relaxed structure and formation energy", "method": {"name": "r²SCAN", "program": "dft", "known_error": "On alloys and other crystals with few anions or none in our tests, it missed measured formation enthalpies by 0.05 eV per atom and volumes by 1.5% on average. Its competing phases and elements may have used any of our builds. Put on one zero, their energies agreed within 0.13 meV per atom in nine of ten, but about one magnetic run in fifty ended in another state."}, "notes": ["A learned potential took the relaxation's first steps, and DFT finished it. No distortion of lower symmetry was looked for, except any that an order of spins or orbitals brings, so the crystal may be unstable against one.", "The values with spin–orbit coupling rest on a further run, with no atom moved. All the others leave it out.", "The hull is built from a list of measured and predicted phases of these elements, in the same method. Most of those were relaxed by a learned potential and then loosely by DFT, which in a few left the potential's cell as it was.", "In our tests the cohesive energies of 22 transition metals missed by 0.4 eV per atom on average, and a compound carries its elements' errors in proportion.", "The states at the Fermi level are averaged over about 0.1 eV.", "A label such as Ni1 counts that element's sites, in the structure's order.", "Our list of phases has no other structure of this formula, so none was compared."], "values": {"formation_energy_eV_per_atom": -0.608, "energy_above_hull_meV_per_atom": 0, "cohesive_energy_eV_per_atom": 5.15, "band_gap_eV": 0.0, "states_at_fermi_level_per_eV_per_atom": 0.6, "unenhanced_sommerfeld_coefficient_mJ_per_K2_per_mol_of_atoms": 1.4, "density_g_per_cm3": 9.38, "volume_Å3_per_atom": 14.24, "magnetic_order": "none", "formation_energy_with_spin_orbit_eV_per_atom": -0.61, "band_gap_with_spin_orbit_eV": 0.0, "states_at_fermi_level_with_spin_orbit_per_eV_per_atom": 0.6, "dimensions_of_bonding": 3, "is_polar": false, "nearest_neighbours_Å": {"Ni–Ga": 2.43, "Hf–Ni": 2.67, "Zr–Ni": 2.69}, "neighbours": {"Hf": "8 Ni (2 at 2.67 and 6 at 2.68 Å) and 6 Ga at 3.07 Å", "Zr": "8 Ni (6 at 2.69 and 2 at 2.70 Å) and 6 Ga at 3.09 Å", "Ni1": "3 Ga at 2.43 Å, 1 Hf at 2.67 Å, 4 Ni (1 at 2.68 and 3 at 2.70 Å) and 3 Zr at 2.69 Å", "Ni2": "3 Ga at 2.43 Å, 4 Ni (1 at 2.63 and 3 at 2.70 Å), 3 Hf at 2.68 Å and 1 Zr at 2.70 Å", "Ga": "6 Ni at 2.43 Å, 3 Hf at 3.07 Å and 3 Zr at 3.09 Å"}, "shortest_distances_of_other_pairs_Å": {"Ga–Ga": 3.99}, "lowest_mixture_of_other_formulas": [{"formula": "Ni2HfGa", "space_group": "P6_3/mmc", "share_of_atoms": 0.5, "formation_energy_eV_per_atom": -0.61, "structure_is_from": "Alexandria"}, {"formula": "Ni2ZrGa", "space_group": "P6_3/mmc", "share_of_atoms": 0.5, "formation_energy_eV_per_atom": -0.606, "structure_is_from": "OQMD"}], "energy_above_that_mixture_meV_per_atom": 0}, "structure": {"cell": {"a": 4.049, "c": 8.025}, "sites": [["Hf", "1a", 0, 0, 0], ["Zr", "1d", "1/3", "2/3", 0.5], ["Ni", "2g", 0, 0, 0.333], ["Ni", "2h", "1/3", "2/3", 0.1637], ["Ga", "2i", "2/3", "1/3", 0.2485]], "relaxed_in": "r²SCAN", "before_relaxation": {"source": "a calculated one from the Open Quantum Materials Database", "space_group": "P-6m2", "cell": {"a": 4.089, "c": 8.036}, "sites": [["Hf", "1a", 0, 0, 0], ["Zr", "1d", "1/3", "2/3", 0.5], ["Ni", "2g", 0, 0, 0.3342], ["Ni", "2h", "1/3", "2/3", 0.1638], ["Ga", "2i", "2/3", "1/3", 0.2497]]}}, "notes_on_the_results": {"notes": ["The formation energy is relative to hcp Hf, ω-Zr (lower in r²SCAN than its usual form), ferromagnetic fcc Ni and α-Ga.", "The Ni₂HfGa in the mixture lies 56 meV per atom below a measured form, which is in space group Fm-3m (COD 1523077).", "The Ni₂ZrGa in the mixture lies 66 meV per atom below a measured form, which is in space group Fm-3m (COD 1522464).", "The relaxed crystal is itself among the listed phases, one from OQMD.", "No lower state came from starting with parallel spins."]}, "run_times": {"relaxation_and_ground_state": ["The learned potential PET-OMat, first guess at the structure, which DFT may not use (8 atoms): 8 s on 4 vCPUs (Intel Xeon).", "r²SCAN single point, 5 runs (8 atoms): from 10 s (405 k-points, light settings) to 20 s (864 k-points) on 4 vCPUs (AMD EPYC), summing to 77 s.", "r²SCAN relaxation (8 atoms, 405 k-points, 6 steps): 20 s on 4 vCPUs (AMD EPYC).", "r²SCAN single point with band energies (8 atoms, 500 k-points, bands at 158 k-points): 29 s on 4 vCPUs (AMD EPYC).", "r²SCAN single point with density of states (8 atoms, 196 k-points, 1,568-point k-mesh for the density of states): 24 s on 4 vCPUs (AMD EPYC).", "r²SCAN+SOC single point with density of states (8 atoms, 196 k-points, 1,568-point k-mesh for the density of states): 21 s on 16 vCPUs (AMD EPYC).", "Together these used 16 vCPU-minutes."]}}